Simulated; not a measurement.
{"formula": "LaCu2GaSi", "space_group": "I4mm", "property": "orbital make-up of the electronic states", "method": {"name": "r²SCAN, with Löwdin's projections of the states", "program": "our DFT code", "known_error": "In our tests on 61 crystals, our DFT code and VASP agreed within 0.05 eV on a centre and 1 point on a share nine times in ten, but another choice of orbitals often changes a share by 10 to 60% of itself, and typically moves a centre by 0.1 eV, or by 0.3 for an early metal's d and 0.7 for a metal's p."}, "notes": ["Our DFT code projects the states on free atoms' orbitals, made orthogonal by Löwdin's method, and our own script averages over energy, so counts and shares are approximate.", "A shell's centre is the mean energy of the middle 80% of its filled states, over all its element's atoms, and its marks are the means around their 10% and 90% points. Its count includes its share of the bonds, so a formally empty shell has one too.", "Energies are from the Fermi level, and states are counted down to −12 eV, or −17 for La 5d, Ga 4s, Ga 4p and Si 3p. A shell may have gaps between its marks, so its centre is a mean and needn't be a level. Weight in a distant band can pull a mark far out, and the centre too.", "Densities of states are of both spins, and are converged to about 5%, except beside narrow peaks and in dips. Those at the Fermi level are averaged over about 0.1 eV, so beside a steep edge they take in its tail.", "The rest of the states lies in shells that aren't named, such as most elements' outer s, or in no orbital, as between the atoms. Most metals' empty p shells aren't projected on, so their neighbours' counts and shares take in part of that weight.", "The d shell of La is wide enough to take in part of the neighbours' states, so its weight in the filled states and at the Fermi level can be too high.", "The f shell of La is empty in the free atom, so its count is mixed in from other states, and its weight in the filled states and at the Fermi level depends much on the projection."], "caution": "The crystal's structure or ground state is in some doubt; see the notes after the results.", "values": {"filled_shells": {"La 5d": {"electrons_per_atom": 2.3, "centre_eV": -2.47, "lower_mark_eV": -7.5, "upper_mark_eV": -0.3}, "La 4f": {"electrons_per_atom": 0.2, "centre_eV": -1.96, "lower_mark_eV": -5.2, "upper_mark_eV": -0.2}, "Cu 3d": {"electrons_per_atom": 9.7, "centre_eV": -3.34, "lower_mark_eV": -4.2, "upper_mark_eV": -2.4}, "Ga 4s": {"electrons_per_atom": 1.2, "centre_eV": -6.56, "lower_mark_eV": -8.9, "upper_mark_eV": -1.9}, "Ga 4p": {"electrons_per_atom": 2.5, "centre_eV": -2.68, "lower_mark_eV": -7.8, "upper_mark_eV": -0.5}, "Si 3p": {"electrons_per_atom": 3.2, "centre_eV": -2.98, "lower_mark_eV": -6.1, "upper_mark_eV": -0.8}}, "states_at_the_fermi_level_per_eV_per_atom": 0.37, "mean_states_per_eV_per_atom_in_ranges_from_the_fermi_level": {"−1.5 to 0 eV": 0.56, "−0.3 to 0 eV": 0.39, "0 to 0.3 eV": 0.36, "0 to 1.5 eV": 0.28}, "shares_at_the_fermi_level_percent": {"La 5d": 34, "Ga 4p": 26, "Cu 3d": 12, "Si 3p": 11, "La 4f": 4, "Ga 4s": 2, "the rest": 11}, "states_at_the_fermi_level_per_eV_per_atom_of_its_element": {"La 5d": 0.63, "La 4f": 0.075, "Cu 3d": 0.11, "Ga 4s": 0.04, "Ga 4p": 0.48, "Si 3p": 0.21}}, "structure": {"cell": {"a": 4.211, "c": 9.985}, "sites": [["La", "2a", 0, 0, 0], ["Cu", "4b", 0, 0.5, 0.2436], ["Ga", "2a", 0, 0, 0.3747], ["Si", "2a", 0, 0, 0.6276]], "relaxed_in": "r²SCAN", "starting_structure": "a calculated one from the Open Quantum Materials Database"}, "ground_state": {"method": "r²SCAN", "program": "our DFT code", "energy_above_hull_meV_per_atom": 11, "magnetic_order": "none"}, "notes_on_the_results": {"notes": ["Within 1.5 eV of the Fermi level the density of states, per eV and atom and averaged over about 0.1 eV, is highest (0.79) at −0.85 eV. It stays above half of that from −2.08 to −0.23 eV, which reaches beyond those 1.5 eV. Within 1.5 eV of the Fermi level it is lowest (0.18) at +1.05 eV.", "The remaining notes are on the crystal's structure and ground state.", "The crystal lies 11 meV per atom above another structure of this formula, one built by analogy with a form of LaCu₂GaGe, in space group P4/nmm."]}, "run_times": {"this_property": ["Our DFT code, r²SCAN single point with density of states (5 atoms, 9×9×9 k-mesh, 17×17×17 k-mesh for the density of states): 47 s on 4 vCPUs (AMD EPYC)."]}}